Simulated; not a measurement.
{"reaction": "MnCp(vtms)(CO)2 → MnCp(vtms)(CO) + CO", "what": "Loss of CO from dicarbonyl(cyclopentadienyl)(vinyltrimethylsilane)manganese as a neutral molecule, in the gas", "ligands": {"Cp": "cyclopentadienyl", "vtms": "vinyltrimethylsilane", "CO": "carbonyl"}, "about": "Each species is calculated as one uncharged molecule in vacuum, in its lowest form found, whatever its form in a real solid, liquid or vapour. Molecules are chosen to fill series, and some have never been made.", "series": ["Loss of CO from MnCp(CO)2Z (Z neutral) as a neutral molecule, in the gas"], "method": {"program": "The DFT code, in Gaussian basis sets, with all electrons and scalar relativity (X2C).", "structures": "Shapes, conformers and spins were searched with the learned potential OrbMol-v2. The lowest few of each spin were then relaxed in PBE0-D3(BJ), which also gave the harmonic vibrations. That used x2c-TZVPPall on C and H, and the energies' basis on other atoms.", "energies": "Single points on those structures, each with a search for lower electronic states, in x2c-TZVPPall (quadruple zeta from K on) with added diffuse functions, and with no counterpoise correction. Open shells are unrestricted, and so is a singlet where that lowers it. Each species has the spin that is lowest in ωB97M-V, which is the main method. ωB97M(2) is a double hybrid. Its second-order term can fail badly for a partly filled d shell, above all in the first row.", "thermal_terms": "An ideal gas at 1 bar, of rigid rotors with PBE0-D3(BJ)'s unscaled harmonic vibrations. The entropy of modes under about 100 cm⁻¹ is damped by Grimme's formula. Only one conformer counts, so entropies and free energies of floppy molecules are rough. All the methods share these terms, and the spin–orbit shift.", "charges_and_bond_orders": "Intrinsic charges and spin populations come from the DFT code's own form of intrinsic atomic orbitals, and bond orders are Wiberg–Mayer indices in similar orbitals.", "spin_orbit_coupling": "Only degenerate radicals' first-order lowering is counted, from their PBE0 orbitals, or for a free atom from the DFT code's built-in PBE atom."}, "check_against_measurements": "On 25 measured binding enthalpies of neutral ligands (mostly CO on transition metals, and amines and ethers on group 13), ωB97M-V is off by a mean of 13 kJ/mol (12%), and misses the marks that were set beforehand. Its changes between like molecules are 52% off, and 23 of the 27 clear ones have the right sign. The other methods' mean errors are PBE0-D3(BJ) 14% (a miss), r²SCAN-D4 17% (a miss), ωB97M(2) 27% (a miss), CCSD(T) 9.9% on 18. CCSD(T)'s leaves out 2 cases with a free Cu atom or opposed spins, withheld by a rule made after this check showed that such values can be far off.", "check_of_the_search": "Of 139 random reactions that were searched again, with 2.5 times the effort and other random starts, 0 of 263 species and 2 of 32 saddles came out over 4 kJ/mol lower. The largest fall in a barrier was 41 kJ/mol (13%). The reaction enthalpies moved by a mean of 0.1 kJ/mol (0.04%). That leaves out 1 whose repeat hadn't ended.", "doubts": ["Some of these results are doubtful; see the notes after them."], "products_less_reactants": {"enthalpy_at_298_K_kJ_per_mol": {"ωB97M-V": 119.2, "PBE0-D3(BJ)": 132.6, "r²SCAN-D4": 177.2, "ωB97M(2)": 259.5}, "agreement": "The 4 values agree on its sign. They span 140 kJ/mol, or 118% of ωB97M-V's.", "no_value": {"CCSD(T)": "A run failed, or lacked memory."}, "its_parts_kJ_per_mol": {"ωB97M-V electronic energy": 130.5, "spin–orbit shift": 0.0, "PBE0-D3(BJ) zero-point energy": -16.0, "heating to 298 K": 4.7}, "PBE0-D3(BJ)_entropy_at_298_K_J_per_mol_K": 173, "ωB97M-V_Gibbs_energy_at_1_bar_kJ_per_mol": {"298 K": 68, "500 K": 32, "700 K": -3}, "D3(BJ)_dispersion's_part_of_PBE0's_value_kJ_per_mol": 14.1}, "the_broken_bond_in_PBE0-D3(BJ)": {"ligand": "CO", "distances_Å": {"Mn–C": 1.763}, "bond_order": 1.02, "relaxed_force_constant_N_per_m": 348, "ligand's_intrinsic_charge_e": -0.11, "ligand's_Bader_charge_e": -0.26, "electronic_energy_to_part_the_unrelaxed_fragments_kJ_per_mol": 215, "their_relaxation_afterwards_kJ_per_mol": {"the rest": -68, "the ligand": -3}}, "ceilings_on_the_rate": {"method": "A rough ceiling, as no path was searched: the equilibrium constant, times the rate at which the two products would rejoin if every collision of hard spheres 5 Å across did so, and at most kT/h. A barrier to rejoining, a change of spin or the need to line up makes the real rate lower, perhaps by powers of ten. It's the forward rate alone, in the high-pressure limit, so a small molecule at a reactor's pressure can be far slower, and a surface far faster. The rates aren't checked against measurements, and an error of 10 kJ/mol changes one 8-fold at 300 °C. The methods share their entropies, whose error can be tenfold too, and isn't in the spread.", "200 °C": {"log10_of_the_rate_per_s": {"ωB97M-V": 5.8, "PBE0-D3(BJ)": 4.3, "r²SCAN-D4": -0.6, "ωB97M(2)": -9.7}, "spread_across_methods_in_powers_of_ten": 15.5, "in_ωB97M-V": {"set_by": "the products' parting", "ΔH_kJ_per_mol": 119, "log10_of_the_prefactor_of_exp(−ΔH/RT)_per_s": 19.0}}, "300 °C": {"log10_of_the_rate_per_s": {"ωB97M-V": 8.1, "PBE0-D3(BJ)": 6.9, "r²SCAN-D4": 2.8, "ωB97M(2)": -4.7}, "spread_across_methods_in_powers_of_ten": 12.8, "in_ωB97M-V": {"set_by": "the products' parting", "ΔH_kJ_per_mol": 119, "log10_of_the_prefactor_of_exp(−ΔH/RT)_per_s": 18.9}}, "400 °C": {"log10_of_the_rate_per_s": {"ωB97M-V": 9.7, "PBE0-D3(BJ)": 8.6, "r²SCAN-D4": 5.2, "ωB97M(2)": -1.2}, "spread_across_methods_in_powers_of_ten": 10.9, "in_ωB97M-V": {"set_by": "the products' parting", "ΔH_kJ_per_mol": 118, "log10_of_the_prefactor_of_exp(−ΔH/RT)_per_s": 18.8}}}, "species": [{"species": "MnCp(vtms)(CO)2", "name": "dicarbonyl(cyclopentadienyl)(vinyltrimethylsilane)manganese", "formula": "C12H17MnO2Si", "spin": "singlet", "spins_tried": ["singlet", "triplet", "quintet"], "starts_relaxed": {"by the learned potential": 44, "by DFT, until clearly higher": 4}, "in_PBE0-D3(BJ)": {"bonds_to_the_centre": [{"ligand": "Cp", "count": 1, "binds": "by 5 of its 5 possible donor atoms", "distances_Å": {"Mn–C": [2.126, 2.127, 2.141, 2.144, 2.146]}, "sum_of_those_bonds'_orders": 1.3, "ligand's_intrinsic_charge_e": -0.27}, {"ligand": "vtms", "count": 1, "binds": "by 2 of its 2 possible donor atoms", "distances_Å": {"Mn–C": [2.121, 2.158]}, "sum_of_those_bonds'_orders": 0.85, "ligand's_intrinsic_charge_e": -0.15}, {"ligand": "CO", "count": 2, "distances_Å": {"Mn–C": 1.763}, "bond_order": 1.02, "relaxed_force_constant_N_per_m": 348, "ligand's_intrinsic_charge_e": -0.11}], "angles_degrees": {"C–Mn–C": [90], "C–Mn–Cp": [120, 122], "C–Mn–vtms": [94, 99], "Cp–Mn–vtms": [123]}, "centre's_charge_e": {"intrinsic": 0.65, "Bader": 0.95}, "dipole_moment_D": 2.74, "highest_filled_level_eV": -6.45, "orbital_gap_eV": 6.06, "zero_point_energy_kJ_per_mol": 681.3, "entropy_at_298_K_J_per_mol_K": 587, "strongest_harmonic_infrared_bands_[cm⁻¹,km/mol]": [[637, 126], [856, 140], [871, 172], [2032, 830], [2078, 806]], "atoms_Å": "Mn 0.000 0.000 0.000; C 0.043 2.078 0.444; C 1.336 1.653 0.077; C 1.764 0.673 1.015; C 0.725 0.506 1.956; C -0.340 1.366 1.613; H -0.554 2.808 -0.080; H 1.898 2.003 -0.774; H 2.708 0.152 1.004; H 0.727 -0.196 2.776; H -1.277 1.463 2.137; C -1.047 -1.641 0.843; C 0.221 -2.094 0.470; Si 0.436 -3.492 -0.757; C -0.778 -3.352 -2.176; C 2.204 -3.585 -1.367; C 0.062 -5.070 0.192; H -1.921 -1.970 0.292; H -1.264 -1.354 1.866; H 0.983 -2.077 1.247; H -0.551 -2.518 -2.840; H -0.752 -4.268 -2.772; H -1.802 -3.229 -1.814; H 2.479 -2.723 -1.975; H 2.347 -4.483 -1.973; H 2.896 -3.645 -0.524; H 0.727 -5.180 1.052; H 0.190 -5.950 -0.443; H -0.965 -5.068 0.563; C -1.561 0.194 -0.795; O -2.579 0.366 -1.297; C 0.740 -0.407 -1.547; O 1.258 -0.560 -2.561"}}, {"species": "MnCp(vtms)(CO)", "name": "carbonyl(cyclopentadienyl)(vinyltrimethylsilane)manganese", "formula": "C11H17MnOSi", "spin": "triplet", "⟨S²⟩_in_ωB97M-V": 2.102, "spins_tried": ["singlet", "triplet", "quintet"], "electronic_energies_of_other_low_spins_over_this_one_kJ_per_mol": {"quintet": {"ωB97M-V": 27.7, "PBE0-D3(BJ)": 28.5, "r²SCAN-D4": 70.1, "ωB97M(2)": 135.3}, "broken-symmetry singlet (a mixture of spins, with ⟨S²⟩ = 0.80 in ωB97M-V)": {"ωB97M-V": 36.3, "PBE0-D3(BJ)": 37.2, "r²SCAN-D4": 19.0, "ωB97M(2)": 5.4}}, "starts_relaxed": {"by the learned potential": 110, "by DFT, until clearly higher": 8}, "in_PBE0-D3(BJ)": {"bonds_to_the_centre": [{"ligand": "Cp", "count": 1, "binds": "by 5 of its 5 possible donor atoms", "distances_Å": {"Mn–C": [2.163, 2.176, 2.207, 2.208, 2.228]}, "sum_of_those_bonds'_orders": 1.07, "ligand's_intrinsic_charge_e": -0.45}, {"ligand": "vtms", "count": 1, "binds": "by 2 of its 2 possible donor atoms", "distances_Å": {"Mn–C": [2.082, 2.112]}, "sum_of_those_bonds'_orders": 0.9, "ligand's_intrinsic_charge_e": -0.24}, {"ligand": "CO", "count": 1, "distances_Å": {"Mn–C": 1.774}, "bond_order": 1.09, "relaxed_force_constant_N_per_m": 334, "ligand's_intrinsic_charge_e": -0.21}], "angles_degrees": {"C–Mn–Cp": [122], "C–Mn–vtms": [96], "Cp–Mn–vtms": [141]}, "centre's_charge_e": {"intrinsic": 0.89, "Bader": 1.02}, "centre's_intrinsic_spin_population": 2.37, "dipole_moment_D": 2.15, "highest_filled_level_eV": -5.3, "orbital_gap_eV": 4.33, "zero_point_energy_kJ_per_mol": 651.9, "entropy_at_298_K_J_per_mol_K": 562, "strongest_harmonic_infrared_bands_[cm⁻¹,km/mol]": [[816, 111], [853, 141], [865, 169], [1340, 78], [2020, 1156]], "atoms_Å": "Mn 0.000 0.000 0.000; C -1.691 -0.123 -1.343; C -1.802 -1.165 -0.361; C -0.715 -2.040 -0.539; C 0.091 -1.532 -1.588; C -0.537 -0.373 -2.108; H -2.391 0.686 -1.482; H -2.596 -1.266 0.361; H -0.497 -2.911 0.060; H 1.003 -1.974 -1.955; H -0.168 0.237 -2.918; C 1.556 0.561 1.314; C 2.076 -0.035 0.155; Si 2.952 0.972 -1.152; C 2.000 2.553 -1.481; C 4.664 1.415 -0.522; C 3.147 -0.016 -2.734; H 1.619 1.634 1.460; H 1.459 -0.001 2.238; H 2.357 -1.084 0.232; H 2.527 3.169 -2.214; H 1.889 3.148 -0.571; H 0.999 2.352 -1.867; H 4.600 1.988 0.406; H 5.251 0.517 -0.318; H 5.211 2.016 -1.253; H 3.780 0.526 -3.441; H 2.192 -0.210 -3.225; H 3.626 -0.979 -2.538; C -0.827 1.089 1.130; O -1.401 1.768 1.865"}}, {"species": "CO", "name": "carbon monoxide", "formula": "CO", "smiles": "[C-]#[O+]", "spin": "singlet"}], "notes_on_the_results": {"doubts": ["Without the double hybrid the functionals' values of the reaction energy still span 58 kJ/mol, and no CCSD(T) decides between them.", "The reaction energy by ωB97M(2) lies 82 kJ/mol outside the range of ωB97M-V, PBE0-D3(BJ) and r²SCAN-D4. Either side may be wrong, as where one determinant describes a species badly."]}, "run_times": ["search over shapes, conformers and spins, with the learned potential OrbMol-v2, 3 runs (2 to 33 atoms): 11 to 1,167 s each on 4 vCPUs (AMD EPYC, Intel Xeon).", "PBE0-D3(BJ) relaxations and vibrations, in the DFT code, 2 runs (31 to 33 atoms): 1,543 to 6,528 s each on 16 vCPUs (AMD EPYC).", "single points in four functionals, with PBE0's charges and bond orders, in the DFT code, 4 runs (31 to 33 atoms): 492 to 2,443 s each on 16 vCPUs (AMD EPYC, Intel Xeon).", "PBE0-D3(BJ) relaxations and vibrations, in the DFT code (2 atoms): 6 s on 4 vCPUs (AMD EPYC).", "single points in four functionals, with PBE0's charges and bond orders, in the DFT code (2 atoms): 9 s on 4 vCPUs (AMD EPYC).", "CCSD(T) in a triple-zeta basis, and MP2 in a quadruple-zeta one, in the DFT code (33 atoms): 132 s on one H200.", "CCSD(T), not tried on CPUs once it had given no value on a GPU: 1 s on 4 vCPUs (AMD EPYC).", "CCSD(T) in a triple-zeta basis, and MP2 in a quadruple-zeta one, in the DFT code (2 atoms): 3 s on 4 vCPUs (AMD EPYC).", "PBE0-D3(BJ) single points of the two unrelaxed fragments, in the DFT code (31 atoms): 61 s on 8 vCPUs (AMD EPYC)."]}